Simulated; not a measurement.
{"material": "amorphous Ga₀.₆La₀.₄O₁.₅ on 4H-SiC", "family": "amorphous insulators on GaN and silicon carbide", "design": {"channel": "4H-SiC", "host": "Ga", "guest": "La", "share": 0.4, "nitrogen": 0}, "what": "one periodic stack of amorphous Ga₀.₆La₀.₄O₁.₅ and 4H-SiC(0001), with two interfaces", "formula": "Ga24La16C120H24O72Si120", "method": "Quenched from the melt with the learned potential PET-MAD, and partly relaxed in r²SCAN with the channel's inner planes held. The barriers use this stack's line-up, HSE06 edges for the channel, and dielectric-dependent PBE0 edges for the vibrating glass. The channel is two mirrored halves, whose backs are capped with hydrogen and face each other across a gap.", "check_against_measurements": {"summary": "Barriers for holes were compared with 18 photoemission values from three groups, mostly of simple oxides on GaN. A change of insulator within one group's values was 0.63 eV off, against 1.03 eV for predicting no change, but among the metal oxides alone it was hardly better than predicting no change. Barriers for electrons failed the same check (1.6 eV off, no better than no change), and oxynitrides, the interface's own dipole and the other properties are unchecked.", "properties": {"barrier for holes": {"bar": "missed, with an error in a change of 0.63 eV, where 0.5 was allowed and predicting no change gives 1.03", "least_change_taken_as_resolved": "0.65 eV"}}, "failed": {"barrier for electrons": "an error in a change of 1.63 eV, against a bar of 0.50 and 1.60 for predicting no change"}}, "known_limit": "Against 12 measured cases on GaN and SiC, ten of this method's conduction edges were within about 0.8 eV, as often high as low. MgO's was about 3 eV too low, and that of an oxide of Al and Ti 1.5 eV too high. So a change in the barrier for electrons between insulators was no better than predicting none.", "caveats": ["By our own rule, a cell is partly crystallised if its cations' strongest Bragg peak is over half a perfect crystal's. Glassy ones have 0.15 to 0.4 of it, and some lie between.", "The hybrid's gaps of these glasses can miss those of real films by about 2 eV either way. Silica's is 9.9 eV against a measured 8.9 (Afanas'ev and Stesmans, 2000), and MgO's barriers on GaN are 2.3 eV for holes and 0.1 for electrons, against a measured 1.2 and 2.8 (Supardan and colleagues, 2019)."], "quench_ps": 13.8, "partly_crystallised": false, "strongest_bragg_peak_of_the_cations": 0.299, "barriers_ev": {"electrons": -0.297, "holes": 2.355}, "r2scan_gap_at_one_k_point_ev": 2.459, "largest_force_left_ev_angstrom": 0.04, "structure_from_learned_potential": {"lattice_angstrom": [[9.228, 5.328, 0.0], [-9.228, 5.328, 0.0], [0.0, 0.0, 45.728]], "sites_fractional": [["Si", 0.0012, 0.5063, 0.5996], ["Si", 0.1675, 0.8389, 0.5986], ["Si", 0.0004, 0.0065, 0.5984], ["Si", 0.1687, 0.3405, 0.5981], ["Si", 0.3339, 0.6711, 0.5995], ["Si", 0.3307, 0.1702, 0.598], ["Si", 0.5025, 0.5066, 0.599], ["Si", 0.6679, 0.8369, 0.6002], ["Si", 0.4979, 0.001, 0.6012], ["Si", 0.6625, 0.3342, 0.5981], ["Si", 0.8358, 0.6699, 0.5992], ["Si", 0.8354, 0.1696, 0.6002], ["C", 0.1666, 0.6713, 0.5855], ["C", 0.3341, 0.0042, 0.5858], ["C", 0.1663, 0.1718, 0.5848], ["C", 0.3354, 0.5051, 0.5854], ["C", 0.5008, 0.8369, 0.5863], ["C", 0.4976, 0.3364, 0.585], ["C", 0.6693, 0.6707, 0.5857], ["C", 0.8335, 0.0038, 0.5857], ["C", 0.6666, 0.1673, 0.5868], ["C", 0.8328, 0.5013, 0.5859], ["C", 0.0008, 0.8383, 0.5856], ["C", 1.0, 0.3382, 0.5859], ["Si", 0.1666, 0.6673, 0.5442], ["Si", 0.3337, 0.0005, 0.5443], ["Si", 0.1666, 0.1676, 0.5437], ["Si", 0.3338, 0.501, 0.5442], ["Si", 0.5002, 0.834, 0.5448], ["Si", 0.4994, 0.3338, 0.5439], ["Si", 0.6671, 0.6674, 0.5444], ["Si", 0.8331, 0.0006, 0.5443], ["Si", 0.6666, 0.1661, 0.5448], ["Si", 0.8334, 0.5001, 0.5443], ["Si", 0.9999, 0.8341, 0.5442], ["Si", 0.9997, 0.3342, 0.5443], ["C", 0.1667, 0.5, 0.5306], ["C", 0.3333, 0.8333, 0.5306], ["C", 0.1667, 1.0, 0.5306], ["C", 0.3333, 0.3333, 0.5306], ["C", 0.5, 0.6667, 0.5306], ["C", 0.5, 0.1667, 0.5306], ["C", 0.6667, 0.5, 0.5306], ["C", 0.8333, 0.8333, 0.5306], ["C", 0.6667, 1.0, 0.5306], ["C", 0.8333, 0.3333, 0.5306], ["C", 0.0, 0.6667, 0.5306], ["C", 0.0, 0.1667, 0.5306], ["Si", 0.1667, 0.5, 0.4892], ["Si", 0.3333, 0.8333, 0.4892], ["Si", 0.1667, 1.0, 0.4892], ["Si", 0.3333, 0.3333, 0.4892], ["Si", 0.5, 0.6667, 0.4892], ["Si", 0.5, 0.1667, 0.4892], ["Si", 0.6667, 0.5, 0.4892], ["Si", 0.8333, 0.8333, 0.4892], ["Si", 0.6667, 1.0, 0.4892], ["Si", 0.8333, 0.3333, 0.4892], ["Si", 0.0, 0.6667, 0.4892], ["Si", 0.0, 0.1667, 0.4892], ["C", 0.1667, 0.6667, 0.4754], ["C", 0.3333, 0.0, 0.4754], ["C", 0.1667, 0.1667, 0.4754], ["C", 0.3333, 0.5, 0.4754], ["C", 0.5, 0.8333, 0.4754], ["C", 0.5, 0.3333, 0.4754], ["C", 0.6667, 0.6667, 0.4754], ["C", 0.8333, 0.0, 0.4754], ["C", 0.6667, 0.1667, 0.4754], ["C", 0.8333, 0.5, 0.4754], ["C", 0.0, 0.8333, 0.4754], ["C", 0.0, 0.3333, 0.4754], ["Si", 0.1667, 0.6667, 0.4341], ["Si", 0.3333, 0.0, 0.4341], ["Si", 0.1667, 0.1667, 0.4341], ["Si", 0.3333, 0.5, 0.4341], ["Si", 0.5, 0.8333, 0.4341], ["Si", 0.5, 0.3333, 0.4341], ["Si", 0.6667, 0.6667, 0.4341], ["Si", 0.8333, 0.0, 0.4341], ["Si", 0.6667, 0.1667, 0.4341], ["Si", 0.8333, 0.5, 0.4341], ["Si", 0.0, 0.8333, 0.4341], ["Si", 0.0, 0.3333, 0.4341], ["C", 1.0, 0.5, 0.4205], ["C", 0.1667, 0.8333, 0.4205], ["C", 0.0, 0.0, 0.4205], ["C", 0.1667, 0.3333, 0.4205], ["C", 0.3333, 0.6667, 0.4205], ["C", 0.3333, 0.1667, 0.4205], ["C", 0.5, 0.5, 0.4205], ["C", 0.6667, 0.8333, 0.4205], ["C", 0.5, 1.0, 0.4205], ["C", 0.6667, 0.3333, 0.4205], ["C", 0.8333, 0.6667, 0.4205], ["C", 0.8333, 0.1667, 0.4205], ["Si", 1.0, 0.5, 0.379], ["Si", 0.1667, 0.8333, 0.379], ["Si", 0.0, 0.0, 0.379], ["Si", 0.1667, 0.3333, 0.379], ["Si", 0.3333, 0.6667, 0.379], ["Si", 0.3333, 0.1667, 0.379], ["Si", 0.5, 0.5, 0.379], ["Si", 0.6667, 0.8333, 0.379], ["Si", 0.5, 1.0, 0.379], ["Si", 0.6667, 0.3333, 0.379], ["Si", 0.8333, 0.6667, 0.379], ["Si", 0.8333, 0.1667, 0.379], ["C", 0.1667, 0.6667, 0.3653], ["C", 0.3333, 0.0, 0.3653], ["C", 0.1667, 0.1667, 0.3653], ["C", 0.3333, 0.5, 0.3653], ["C", 0.5, 0.8333, 0.3653], ["C", 0.5, 0.3333, 0.3653], ["C", 0.6667, 0.6667, 0.3653], ["C", 0.8333, 0.0, 0.3653], ["C", 0.6667, 0.1667, 0.3653], ["C", 0.8333, 0.5, 0.3653], ["C", 0.0, 0.8333, 0.3653], ["C", 0.0, 0.3333, 0.3653], ["H", 0.1667, 0.6667, 0.3419], ["H", 0.3333, 0.0, 0.3419], ["H", 0.1667, 0.1667, 0.3419], ["H", 0.3333, 0.5, 0.3419], ["H", 0.5, 0.8333, 0.3419], ["H", 0.5, 0.3333, 0.3419], ["H", 0.6667, 0.6667, 0.3419], ["H", 0.8333, 0.0, 0.3419], ["H", 0.6667, 0.1667, 0.3419], ["H", 0.8333, 0.5, 0.3419], ["H", 0.0, 0.8333, 0.3419], ["H", 0.0, 0.3333, 0.3419], ["Si", 0.0015, 0.5022, 0.0004], ["Si", 0.166, 0.8277, 0.0006], ["Si", 0.0001, 0.9959, 0.0017], ["Si", 0.1631, 0.3289, 0.0004], ["Si", 0.3366, 0.6659, 0.9987], ["Si", 0.3332, 0.1637, 0.9991], ["Si", 0.498, 0.498, 0.9997], ["Si", 0.6649, 0.8334, 0.9978], ["Si", 0.4971, 0.9977, 0.9993], ["Si", 0.669, 0.3318, 0.0014], ["Si", 0.8308, 0.6645, 0.0001], ["Si", 0.8326, 0.1652, 0.0013], ["C", 0.1694, 0.6649, 0.0138], ["C", 0.3313, 0.9982, 0.0137], ["C", 0.167, 0.1646, 0.0139], ["C", 0.3312, 0.4961, 0.0129], ["C", 0.5001, 0.8329, 0.0134], ["C", 0.5, 0.3312, 0.0129], ["C", 0.6641, 0.6657, 0.0131], ["C", 0.8338, 0.9987, 0.0133], ["C", 0.6662, 0.1646, 0.0137], ["C", 0.8333, 0.4995, 0.0143], ["C", 0.9986, 0.8295, 0.0139], ["C", 0.9989, 0.3326, 0.0139], ["Si", 0.1677, 0.6667, 0.055], ["Si", 0.333, 0.9996, 0.0549], ["Si", 0.1671, 0.1664, 0.0552], ["Si", 0.3331, 0.4997, 0.0547], ["Si", 0.4998, 0.833, 0.0545], ["Si", 0.4998, 0.3329, 0.0549], ["Si", 0.6658, 0.6667, 0.0546], ["Si", 0.833, 0.9994, 0.055], ["Si", 0.6665, 0.1661, 0.0553], ["Si", 0.8333, 0.5001, 0.0553], ["Si", 0.9996, 0.8326, 0.0553], ["Si", 0.9999, 0.3333, 0.0552], ["C", 0.1667, 0.5, 0.0687], ["C", 0.3333, 0.8333, 0.0687], ["C", 0.1667, 1.0, 0.0687], ["C", 0.3333, 0.3333, 0.0687], ["C", 0.5, 0.6667, 0.0687], ["C", 0.5, 0.1667, 0.0687], ["C", 0.6667, 0.5, 0.0687], ["C", 0.8333, 0.8333, 0.0687], ["C", 0.6667, 1.0, 0.0687], ["C", 0.8333, 0.3333, 0.0687], ["C", 0.0, 0.6667, 0.0687], ["C", 0.0, 0.1667, 0.0687], ["Si", 0.1667, 0.5, 0.1101], ["Si", 0.3333, 0.8333, 0.1101], ["Si", 0.1667, 1.0, 0.1101], ["Si", 0.3333, 0.3333, 0.1101], ["Si", 0.5, 0.6667, 0.1101], ["Si", 0.5, 0.1667, 0.1101], ["Si", 0.6667, 0.5, 0.1101], ["Si", 0.8333, 0.8333, 0.1101], ["Si", 0.6667, 1.0, 0.1101], ["Si", 0.8333, 0.3333, 0.1101], ["Si", 0.0, 0.6667, 0.1101], ["Si", 0.0, 0.1667, 0.1101], ["C", 0.1667, 0.6667, 0.1239], ["C", 0.3333, 0.0, 0.1239], ["C", 0.1667, 0.1667, 0.1239], ["C", 0.3333, 0.5, 0.1239], ["C", 0.5, 0.8333, 0.1239], ["C", 0.5, 0.3333, 0.1239], ["C", 0.6667, 0.6667, 0.1239], ["C", 0.8333, 0.0, 0.1239], ["C", 0.6667, 0.1667, 0.1239], ["C", 0.8333, 0.5, 0.1239], ["C", 0.0, 0.8333, 0.1239], ["C", 0.0, 0.3333, 0.1239], ["Si", 0.1667, 0.6667, 0.1652], ["Si", 0.3333, 0.0, 0.1652], ["Si", 0.1667, 0.1667, 0.1652], ["Si", 0.3333, 0.5, 0.1652], ["Si", 0.5, 0.8333, 0.1652], ["Si", 0.5, 0.3333, 0.1652], ["Si", 0.6667, 0.6667, 0.1652], ["Si", 0.8333, 0.0, 0.1652], ["Si", 0.6667, 0.1667, 0.1652], ["Si", 0.8333, 0.5, 0.1652], ["Si", 0.0, 0.8333, 0.1652], ["Si", 0.0, 0.3333, 0.1652], ["C", 1.0, 0.5, 0.1788], ["C", 0.1667, 0.8333, 0.1788], ["C", 0.0, 0.0, 0.1788], ["C", 0.1667, 0.3333, 0.1788], ["C", 0.3333, 0.6667, 0.1788], ["C", 0.3333, 0.1667, 0.1788], ["C", 0.5, 0.5, 0.1788], ["C", 0.6667, 0.8333, 0.1788], ["C", 0.5, 1.0, 0.1788], ["C", 0.6667, 0.3333, 0.1788], ["C", 0.8333, 0.6667, 0.1788], ["C", 0.8333, 0.1667, 0.1788], ["Si", 1.0, 0.5, 0.2202], ["Si", 0.1667, 0.8333, 0.2202], ["Si", 0.0, 0.0, 0.2202], ["Si", 0.1667, 0.3333, 0.2202], ["Si", 0.3333, 0.6667, 0.2202], ["Si", 0.3333, 0.1667, 0.2202], ["Si", 0.5, 0.5, 0.2202], ["Si", 0.6667, 0.8333, 0.2202], ["Si", 0.5, 1.0, 0.2202], ["Si", 0.6667, 0.3333, 0.2202], ["Si", 0.8333, 0.6667, 0.2202], ["Si", 0.8333, 0.1667, 0.2202], ["C", 0.1667, 0.6667, 0.234], ["C", 0.3333, 0.0, 0.234], ["C", 0.1667, 0.1667, 0.234], ["C", 0.3333, 0.5, 0.234], ["C", 0.5, 0.8333, 0.234], ["C", 0.5, 0.3333, 0.234], ["C", 0.6667, 0.6667, 0.234], ["C", 0.8333, 0.0, 0.234], ["C", 0.6667, 0.1667, 0.234], ["C", 0.8333, 0.5, 0.234], ["C", 0.0, 0.8333, 0.234], ["C", 0.0, 0.3333, 0.234], ["H", 0.1667, 0.6667, 0.2574], ["H", 0.3333, 0.0, 0.2574], ["H", 0.1667, 0.1667, 0.2574], ["H", 0.3333, 0.5, 0.2574], ["H", 0.5, 0.8333, 0.2574], ["H", 0.5, 0.3333, 0.2574], ["H", 0.6667, 0.6667, 0.2574], ["H", 0.8333, 0.0, 0.2574], ["H", 0.6667, 0.1667, 0.2574], ["H", 0.8333, 0.5, 0.2574], ["H", 0.0, 0.8333, 0.2574], ["H", 0.0, 0.3333, 0.2574], ["O", 0.1989, 0.5846, 0.7953], ["O", 0.3362, 0.3255, 0.8901], ["O", 0.8493, 0.1749, 0.6364], ["La", 0.5167, 0.8652, 0.929], ["O", 0.1077, 0.1455, 0.6866], ["O", 0.7996, 0.3882, 0.8622], ["O", 0.6756, 0.3375, 0.9644], ["Ga", 0.3476, 0.8935, 0.6642], ["O", 0.0147, 0.3461, 0.6809], ["O", 0.9911, 0.6632, 0.7946], ["O", 0.9916, 0.1189, 0.9091], ["O", 0.4272, 0.8653, 0.8734], ["La", 0.9992, 0.4525, 0.8219], ["O", 0.3354, 0.317, 0.7359], ["O", 0.3232, 0.1543, 0.9628], ["O", 0.4662, 0.1493, 0.8504], ["O", 0.0092, 0.5196, 0.6364], ["O", 0.3234, 0.6669, 0.6348], ["O", 0.51, 0.5056, 0.6351], ["La", 0.7647, 0.6404, 0.8106], ["O", 0.0098, 0.9991, 0.9647], ["Ga", 0.618, 0.7222, 0.8693], ["Ga", 0.4923, 0.9831, 0.8421], ["O", 0.6766, 0.8356, 0.6354], ["O", 0.4712, 0.8674, 0.6937], ["La", 0.972, 0.8782, 0.8824], ["Ga", 0.4111, 0.9692, 0.7698], ["O", 0.1261, 0.7825, 0.8558], ["O", 0.2205, 0.8514, 0.7572], ["Ga", 0.7895, 0.5203, 0.8866], ["Ga", 0.522, 0.436, 0.722], ["O", 0.0261, 0.2396, 0.8382], ["La", 0.9094, 0.0666, 0.8024], ["O", 0.4989, 0.489, 0.9631], ["Ga", 0.1537, 0.0206, 0.6596], ["O", 0.157, 0.8218, 0.9648], ["La", 0.7253, 0.7302, 0.6708], ["O", 0.5264, 0.6504, 0.8336], ["Ga", 0.169, 0.981, 0.9485], ["O", 0.2923, 0.012, 0.6846], ["O", 0.5541, 0.3703, 0.6876], ["La", 0.8484, 0.1708, 0.8796], ["Ga", 0.8654, 0.5814, 0.7268], ["O", 0.4975, 0.0066, 0.9643], ["La", 0.297, 0.3986, 0.8465], ["O", 0.3835, 0.4055, 0.7971], ["Ga", 0.013, 0.693, 0.6612], ["O", 0.0021, 0.8499, 0.6796], ["O", 0.323, 0.1761, 0.6348], ["Ga", 0.7368, 0.7777, 0.7409], ["O", 0.904, 0.7636, 0.7379], ["O", 0.9976, 0.5023, 0.9654], ["O", 0.7158, 0.1752, 0.7139], ["Ga", 0.3275, 0.2468, 0.7742], ["O", 0.1656, 0.3486, 0.6344], ["O", 0.4999, 0.6533, 0.901], ["O", 0.1924, 0.9915, 0.9096], ["La", 0.1318, 0.3585, 0.7242], ["Ga", 0.0166, 0.1949, 0.657], ["Ga", 0.9916, 0.1496, 0.947], ["O", 0.1337, 0.0928, 0.7762], ["O", 0.768, 0.9222, 0.7145], ["Ga", 0.6677, 0.5054, 0.9481], ["O", 0.2934, 0.5157, 0.6888], ["O", 0.1906, 0.7039, 0.6799], ["O", 0.6442, 0.1324, 0.9119], ["O", 0.2765, 0.6218, 0.7423], ["Ga", 0.0345, 0.577, 0.9287], ["O", 0.1485, 0.3127, 0.9641], ["La", 0.4308, 0.1831, 0.9041], ["O", 0.4882, 0.9995, 0.6368], ["Ga", 0.3295, 0.6876, 0.7052], ["O", 0.8663, 0.5593, 0.687], ["O", 0.3987, 0.892, 0.8077], ["O", 0.8511, 0.6713, 0.6348], ["La", 0.4427, 0.6771, 0.7877], ["Ga", 0.1773, 0.5155, 0.6569], ["La", 0.7776, 0.3139, 0.6723], ["O", 0.6376, 0.427, 0.9121], ["O", 0.9414, 0.657, 0.908], ["Ga", 0.651, 0.2713, 0.8366], ["O", 0.9495, 0.8871, 0.8275], ["Ga", 0.4828, 0.3361, 0.6515], ["O", 0.9252, 0.2659, 0.7798], ["La", 0.1537, 0.8921, 0.8115], ["O", 0.0129, 0.0287, 0.6345], ["O", 0.7567, 0.9122, 0.8752], ["La", 0.3092, 0.4818, 0.9261], ["La", 0.1279, 0.9776, 0.7236], ["O", 0.3475, 0.6611, 0.9634], ["O", 0.7119, 0.7927, 0.78], ["O", 0.751, 0.6438, 0.8639], ["Ga", 0.234, 0.7124, 0.8739], ["O", 0.6403, 0.3277, 0.6336], ["O", 0.2177, 0.6573, 0.913], ["La", 0.7232, 0.2696, 0.7618], ["O", 0.9222, 0.3779, 0.9154], ["O", 0.976, 0.5069, 0.7416], ["Ga", 0.7661, 0.2653, 0.9394], ["O", 0.6674, 0.8445, 0.9628], ["O", 0.5802, 0.6321, 0.7206], ["Ga", 0.6318, 0.9798, 0.7174], ["O", 0.6833, 0.456, 0.7429], ["O", 0.4409, 0.1543, 0.7719], ["O", 0.1924, 0.5361, 0.8573], ["O", 0.6872, 0.1121, 0.8323], ["O", 0.1676, 0.85, 0.6352], ["O", 0.5622, 0.9534, 0.756], ["Ga", 0.1263, 0.6458, 0.7646], ["O", 0.823, 0.657, 0.9644], ["O", 0.7232, 0.3935, 0.8059], ["O", 0.8378, 0.1676, 0.9641]]}, "structure_after_r2scan": {"lattice_angstrom": [[9.228, 5.328, 0.0], [-9.228, 5.328, 0.0], [0.0, 0.0, 45.728]], "sites_fractional": [["Si", 0.001, 0.5042, 0.5995], ["Si", 0.1671, 0.8369, 0.5985], ["Si", 0.0001, 0.0044, 0.5983], ["Si", 0.1684, 0.3382, 0.5981], ["Si", 0.3338, 0.6695, 0.5996], ["Si", 0.33, 0.1678, 0.598], ["Si", 0.5024, 0.5044, 0.5993], ["Si", 0.6676, 0.8355, 0.6002], ["Si", 0.4978, 0.9996, 0.6011], ["Si", 0.6629, 0.3329, 0.5979], ["Si", 0.8358, 0.6681, 0.5991], ["Si", 0.8356, 0.1679, 0.6001], ["C", 0.1666, 0.6697, 0.5855], ["C", 0.3337, 0.0025, 0.5857], ["C", 0.1661, 0.17, 0.5848], ["C", 0.3354, 0.5035, 0.5856], ["C", 0.5005, 0.8354, 0.5863], ["C", 0.4974, 0.3347, 0.585], ["C", 0.6688, 0.669, 0.5859], ["C", 0.8333, 0.0021, 0.5856], ["C", 0.6668, 0.1662, 0.5868], ["C", 0.8328, 0.4999, 0.5857], ["C", 0.0007, 0.8368, 0.5855], ["C", 0.0002, 0.3366, 0.5858], ["Si", 0.1666, 0.6671, 0.5443], ["Si", 0.3336, 0.0002, 0.5443], ["Si", 0.1665, 0.1673, 0.5438], ["Si", 0.334, 0.5008, 0.5443], ["Si", 0.5001, 0.8337, 0.5448], ["Si", 0.4991, 0.3335, 0.5439], ["Si", 0.6669, 0.667, 0.5445], ["Si", 0.833, 0.0002, 0.5444], ["Si", 0.6667, 0.1658, 0.5448], ["Si", 0.8335, 0.4998, 0.5443], ["Si", 0.9999, 0.8339, 0.5442], ["Si", 0.9996, 0.3339, 0.5444], ["C", 0.1667, 0.5, 0.5306], ["C", 0.3333, 0.8333, 0.5306], ["C", 0.1667, 1.0, 0.5306], ["C", 0.3333, 0.3333, 0.5306], ["C", 0.5, 0.6667, 0.5306], ["C", 0.5, 0.1667, 0.5306], ["C", 0.6667, 0.5, 0.5306], ["C", 0.8333, 0.8333, 0.5306], ["C", 0.6667, 1.0, 0.5306], ["C", 0.8333, 0.3333, 0.5306], ["C", 0.0, 0.6667, 0.5306], ["C", 0.0, 0.1667, 0.5306], ["Si", 0.1667, 0.5, 0.4892], ["Si", 0.3333, 0.8333, 0.4892], ["Si", 0.1667, 1.0, 0.4892], ["Si", 0.3333, 0.3333, 0.4892], ["Si", 0.5, 0.6667, 0.4892], ["Si", 0.5, 0.1667, 0.4892], ["Si", 0.6667, 0.5, 0.4892], ["Si", 0.8333, 0.8333, 0.4892], ["Si", 0.6667, 1.0, 0.4892], ["Si", 0.8333, 0.3333, 0.4892], ["Si", 0.0, 0.6667, 0.4892], ["Si", 0.0, 0.1667, 0.4892], ["C", 0.1667, 0.6667, 0.4754], ["C", 0.3333, 0.0, 0.4754], ["C", 0.1667, 0.1667, 0.4754], ["C", 0.3333, 0.5, 0.4754], ["C", 0.5, 0.8333, 0.4754], ["C", 0.5, 0.3333, 0.4754], ["C", 0.6667, 0.6667, 0.4754], ["C", 0.8333, 0.0, 0.4754], ["C", 0.6667, 0.1667, 0.4754], ["C", 0.8333, 0.5, 0.4754], ["C", 0.0, 0.8333, 0.4754], ["C", 0.0, 0.3333, 0.4754], ["Si", 0.1667, 0.6667, 0.4341], ["Si", 0.3333, 0.0, 0.4341], ["Si", 0.1667, 0.1667, 0.4341], ["Si", 0.3333, 0.5, 0.4341], ["Si", 0.5, 0.8333, 0.4341], ["Si", 0.5, 0.3333, 0.4341], ["Si", 0.6667, 0.6667, 0.4341], ["Si", 0.8333, 0.0, 0.4341], ["Si", 0.6667, 0.1667, 0.4341], ["Si", 0.8333, 0.5, 0.4341], ["Si", 0.0, 0.8333, 0.4341], ["Si", 0.0, 0.3333, 0.4341], ["C", 1.0, 0.5, 0.4205], ["C", 0.1667, 0.8333, 0.4205], ["C", 0.0, 0.0, 0.4205], ["C", 0.1667, 0.3333, 0.4205], ["C", 0.3333, 0.6667, 0.4205], ["C", 0.3333, 0.1667, 0.4205], ["C", 0.5, 0.5, 0.4205], ["C", 0.6667, 0.8333, 0.4205], ["C", 0.5, 1.0, 0.4205], ["C", 0.6667, 0.3333, 0.4205], ["C", 0.8333, 0.6667, 0.4205], ["C", 0.8333, 0.1667, 0.4205], ["Si", 1.0, 0.5, 0.379], ["Si", 0.1667, 0.8333, 0.379], ["Si", 0.0, 0.0, 0.379], ["Si", 0.1667, 0.3333, 0.379], ["Si", 0.3333, 0.6667, 0.379], ["Si", 0.3333, 0.1667, 0.379], ["Si", 0.5, 0.5, 0.379], ["Si", 0.6667, 0.8333, 0.379], ["Si", 0.5, 1.0, 0.379], ["Si", 0.6667, 0.3333, 0.379], ["Si", 0.8333, 0.6667, 0.379], ["Si", 0.8333, 0.1667, 0.379], ["C", 0.1667, 0.6667, 0.3653], ["C", 0.3333, 0.0, 0.3653], ["C", 0.1667, 0.1667, 0.3653], ["C", 0.3333, 0.5, 0.3653], ["C", 0.5, 0.8333, 0.3653], ["C", 0.5, 0.3333, 0.3653], ["C", 0.6667, 0.6667, 0.3653], ["C", 0.8333, 0.0, 0.3653], ["C", 0.6667, 0.1667, 0.3653], ["C", 0.8333, 0.5, 0.3653], ["C", 0.0, 0.8333, 0.3653], ["C", 0.0, 0.3333, 0.3653], ["H", 0.1667, 0.6667, 0.3419], ["H", 0.3333, 0.0, 0.3419], ["H", 0.1667, 0.1667, 0.3419], ["H", 0.3333, 0.5, 0.3419], ["H", 0.5, 0.8333, 0.3419], ["H", 0.5, 0.3333, 0.3419], ["H", 0.6667, 0.6667, 0.3419], ["H", 0.8333, 0.0, 0.3419], ["H", 0.6667, 0.1667, 0.3419], ["H", 0.8333, 0.5, 0.3419], ["H", 0.0, 0.8333, 0.3419], ["H", 0.0, 0.3333, 0.3419], ["Si", 0.0013, 0.5009, 0.0002], ["Si", 0.1662, 0.8276, 0.0005], ["Si", 0.9997, 0.9953, 0.0019], ["Si", 0.1627, 0.328, 0.0006], ["Si", 0.3359, 0.6641, 0.9987], ["Si", 0.3333, 0.1636, 0.9993], ["Si", 0.4988, 0.497, 0.9999], ["Si", 0.665, 0.8323, 0.998], ["Si", 0.4969, 0.997, 0.9994], ["Si", 0.6689, 0.33, 0.0017], ["Si", 0.8304, 0.663, 0.9998], ["Si", 0.8322, 0.1643, 0.0015], ["C", 0.1691, 0.6642, 0.0136], ["C", 0.3316, 0.9977, 0.0138], ["C", 0.1668, 0.164, 0.014], ["C", 0.3315, 0.495, 0.013], ["C", 0.4996, 0.8317, 0.0134], ["C", 0.5004, 0.3305, 0.0131], ["C", 0.6645, 0.6652, 0.0131], ["C", 0.8335, 0.9979, 0.0134], ["C", 0.666, 0.1632, 0.0139], ["C", 0.8334, 0.4985, 0.0142], ["C", 0.9982, 0.8286, 0.0137], ["C", 0.9987, 0.3319, 0.014], ["Si", 0.1677, 0.6666, 0.0548], ["Si", 0.333, 0.9994, 0.0548], ["Si", 0.167, 0.1663, 0.0552], ["Si", 0.3331, 0.4993, 0.0547], ["Si", 0.4996, 0.8328, 0.0545], ["Si", 0.4998, 0.3327, 0.0549], ["Si", 0.6659, 0.6666, 0.0546], ["Si", 0.833, 0.9993, 0.055], ["Si", 0.6665, 0.1659, 0.0552], ["Si", 0.8334, 0.5, 0.0552], ["Si", 0.9994, 0.8322, 0.0551], ["Si", 0.9998, 0.3333, 0.0552], ["C", 0.1667, 0.5, 0.0687], ["C", 0.3333, 0.8333, 0.0687], ["C", 0.1667, 1.0, 0.0687], ["C", 0.3333, 0.3333, 0.0687], ["C", 0.5, 0.6667, 0.0687], ["C", 0.5, 0.1667, 0.0687], ["C", 0.6667, 0.5, 0.0687], ["C", 0.8333, 0.8333, 0.0687], ["C", 0.6667, 1.0, 0.0687], ["C", 0.8333, 0.3333, 0.0687], ["C", 0.0, 0.6667, 0.0687], ["C", 0.0, 0.1667, 0.0687], ["Si", 0.1667, 0.5, 0.1101], ["Si", 0.3333, 0.8333, 0.1101], ["Si", 0.1667, 1.0, 0.1101], ["Si", 0.3333, 0.3333, 0.1101], ["Si", 0.5, 0.6667, 0.1101], ["Si", 0.5, 0.1667, 0.1101], ["Si", 0.6667, 0.5, 0.1101], ["Si", 0.8333, 0.8333, 0.1101], ["Si", 0.6667, 1.0, 0.1101], ["Si", 0.8333, 0.3333, 0.1101], ["Si", 0.0, 0.6667, 0.1101], ["Si", 0.0, 0.1667, 0.1101], ["C", 0.1667, 0.6667, 0.1239], ["C", 0.3333, 0.0, 0.1239], ["C", 0.1667, 0.1667, 0.1239], ["C", 0.3333, 0.5, 0.1239], ["C", 0.5, 0.8333, 0.1239], ["C", 0.5, 0.3333, 0.1239], ["C", 0.6667, 0.6667, 0.1239], ["C", 0.8333, 0.0, 0.1239], ["C", 0.6667, 0.1667, 0.1239], ["C", 0.8333, 0.5, 0.1239], ["C", 0.0, 0.8333, 0.1239], ["C", 0.0, 0.3333, 0.1239], ["Si", 0.1667, 0.6667, 0.1652], ["Si", 0.3333, 0.0, 0.1652], ["Si", 0.1667, 0.1667, 0.1652], ["Si", 0.3333, 0.5, 0.1652], ["Si", 0.5, 0.8333, 0.1652], ["Si", 0.5, 0.3333, 0.1652], ["Si", 0.6667, 0.6667, 0.1652], ["Si", 0.8333, 0.0, 0.1652], ["Si", 0.6667, 0.1667, 0.1652], ["Si", 0.8333, 0.5, 0.1652], ["Si", 0.0, 0.8333, 0.1652], ["Si", 0.0, 0.3333, 0.1652], ["C", 1.0, 0.5, 0.1788], ["C", 0.1667, 0.8333, 0.1788], ["C", 0.0, 0.0, 0.1788], ["C", 0.1667, 0.3333, 0.1788], ["C", 0.3333, 0.6667, 0.1788], ["C", 0.3333, 0.1667, 0.1788], ["C", 0.5, 0.5, 0.1788], ["C", 0.6667, 0.8333, 0.1788], ["C", 0.5, 1.0, 0.1788], ["C", 0.6667, 0.3333, 0.1788], ["C", 0.8333, 0.6667, 0.1788], ["C", 0.8333, 0.1667, 0.1788], ["Si", 1.0, 0.5, 0.2202], ["Si", 0.1667, 0.8333, 0.2202], ["Si", 0.0, 0.0, 0.2202], ["Si", 0.1667, 0.3333, 0.2202], ["Si", 0.3333, 0.6667, 0.2202], ["Si", 0.3333, 0.1667, 0.2202], ["Si", 0.5, 0.5, 0.2202], ["Si", 0.6667, 0.8333, 0.2202], ["Si", 0.5, 1.0, 0.2202], ["Si", 0.6667, 0.3333, 0.2202], ["Si", 0.8333, 0.6667, 0.2202], ["Si", 0.8333, 0.1667, 0.2202], ["C", 0.1667, 0.6667, 0.234], ["C", 0.3333, 0.0, 0.234], ["C", 0.1667, 0.1667, 0.234], ["C", 0.3333, 0.5, 0.234], ["C", 0.5, 0.8333, 0.234], ["C", 0.5, 0.3333, 0.234], ["C", 0.6667, 0.6667, 0.234], ["C", 0.8333, 0.0, 0.234], ["C", 0.6667, 0.1667, 0.234], ["C", 0.8333, 0.5, 0.234], ["C", 0.0, 0.8333, 0.234], ["C", 0.0, 0.3333, 0.234], ["H", 0.1667, 0.6667, 0.2574], ["H", 0.3333, 0.0, 0.2574], ["H", 0.1667, 0.1667, 0.2574], ["H", 0.3333, 0.5, 0.2574], ["H", 0.5, 0.8333, 0.2574], ["H", 0.5, 0.3333, 0.2574], ["H", 0.6667, 0.6667, 0.2574], ["H", 0.8333, 0.0, 0.2574], ["H", 0.6667, 0.1667, 0.2574], ["H", 0.8333, 0.5, 0.2574], ["H", 0.0, 0.8333, 0.2574], ["H", 0.0, 0.3333, 0.2574], ["O", 0.1914, 0.5434, 0.7919], ["O", 0.3356, 0.3171, 0.8886], ["O", 0.8501, 0.1723, 0.6363], ["La", 0.5091, 0.8539, 0.9302], ["O", 0.1074, 0.1385, 0.6865], ["O", 0.7894, 0.3676, 0.8614], ["O", 0.6747, 0.3326, 0.9647], ["Ga", 0.346, 0.8865, 0.6633], ["O", 0.0151, 0.3403, 0.6809], ["O", 0.9997, 0.6482, 0.7956], ["O", 0.9937, 0.1209, 0.9095], ["O", 0.4269, 0.8524, 0.8735], ["La", 0.991, 0.4292, 0.8198], ["O", 0.3372, 0.3093, 0.737], ["O", 0.3231, 0.1562, 0.963], ["O", 0.459, 0.1297, 0.8483], ["O", 0.0088, 0.5156, 0.6363], ["O", 0.3234, 0.665, 0.635], ["O", 0.5111, 0.5016, 0.6355], ["La", 0.764, 0.624, 0.8105], ["O", 0.009, 0.9992, 0.9648], ["Ga", 0.6184, 0.7109, 0.8692], ["Ga", 0.487, 0.9635, 0.8413], ["O", 0.6752, 0.8345, 0.6354], ["O", 0.4727, 0.8613, 0.6927], ["La", 0.9733, 0.861, 0.8822], ["Ga", 0.4084, 0.9513, 0.7693], ["O", 0.1386, 0.7939, 0.857], ["O", 0.218, 0.8372, 0.7569], ["Ga", 0.7828, 0.5, 0.8863], ["Ga", 0.5221, 0.4203, 0.7214], ["O", 0.0215, 0.2243, 0.8377], ["La", 0.9042, 0.0484, 0.8025], ["O", 0.5001, 0.4861, 0.9633], ["Ga", 0.1533, 0.0152, 0.6596], ["O", 0.1596, 0.825, 0.9648], ["La", 0.7231, 0.7255, 0.67], ["O", 0.5243, 0.6413, 0.8338], ["Ga", 0.1695, 0.9841, 0.949], ["O", 0.291, 0.0032, 0.6847], ["O", 0.5458, 0.3454, 0.6876], ["La", 0.8429, 0.1548, 0.8797], ["Ga", 0.8662, 0.5687, 0.7264], ["O", 0.4992, 0.0063, 0.9643], ["La", 0.2915, 0.3916, 0.8459], ["O", 0.3897, 0.39, 0.7987], ["Ga", 0.0103, 0.686, 0.6608], ["O", 0.0007, 0.8427, 0.6797], ["O", 0.3217, 0.1717, 0.6348], ["Ga", 0.7356, 0.7606, 0.7402], ["O", 0.9056, 0.7503, 0.7386], ["O", 0.999, 0.5002, 0.9652], ["O", 0.718, 0.1635, 0.7125], ["Ga", 0.3291, 0.234, 0.7748], ["O", 0.1657, 0.3446, 0.6344], ["O", 0.5044, 0.6458, 0.9015], ["O", 0.1906, 0.9876, 0.9101], ["La", 0.1333, 0.3556, 0.7245], ["Ga", 0.0177, 0.1905, 0.657], ["Ga", 0.9897, 0.149, 0.9474], ["O", 0.1353, 0.0802, 0.777], ["O", 0.7663, 0.9077, 0.7147], ["Ga", 0.6671, 0.4975, 0.9481], ["O", 0.2926, 0.5109, 0.6884], ["O", 0.1889, 0.6982, 0.6798], ["O", 0.6364, 0.1165, 0.9114], ["O", 0.2851, 0.6227, 0.7417], ["Ga", 0.0294, 0.5592, 0.9277], ["O", 0.1472, 0.3117, 0.9643], ["La", 0.4272, 0.17, 0.9011], ["O", 0.4875, 0.9977, 0.6366], ["Ga", 0.3293, 0.6834, 0.7044], ["O", 0.8638, 0.5508, 0.6866], ["O", 0.3925, 0.8687, 0.8069], ["O", 0.8511, 0.6682, 0.6347], ["La", 0.44, 0.6601, 0.7879], ["Ga", 0.1765, 0.5105, 0.6566], ["La", 0.776, 0.3056, 0.6718], ["O", 0.6321, 0.4128, 0.9124], ["O", 0.9377, 0.6406, 0.9066], ["Ga", 0.6449, 0.252, 0.8349], ["O", 0.9454, 0.8681, 0.8266], ["Ga", 0.4827, 0.3304, 0.6512], ["O", 0.9136, 0.2412, 0.7787], ["La", 0.1547, 0.8845, 0.8106], ["O", 0.0129, 0.0246, 0.6345], ["O", 0.7622, 0.9004, 0.8738], ["La", 0.3163, 0.4711, 0.927], ["La", 0.1273, 0.9659, 0.7233], ["O", 0.3469, 0.6565, 0.9634], ["O", 0.7041, 0.7689, 0.7792], ["O", 0.7451, 0.6244, 0.8633], ["Ga", 0.2318, 0.7031, 0.8735], ["O", 0.642, 0.3265, 0.6334], ["O", 0.2126, 0.6379, 0.912], ["La", 0.7159, 0.2495, 0.7606], ["O", 0.9069, 0.363, 0.9153], ["O", 0.9781, 0.4955, 0.7411], ["Ga", 0.7518, 0.2486, 0.9395], ["O", 0.6671, 0.8422, 0.9628], ["O", 0.5845, 0.6165, 0.7187], ["Ga", 0.6325, 0.9687, 0.7166], ["O", 0.6838, 0.4407, 0.7422], ["O", 0.4385, 0.1366, 0.7726], ["O", 0.1843, 0.531, 0.8548], ["O", 0.6815, 0.0933, 0.8313], ["O", 0.1669, 0.8459, 0.6351], ["O", 0.5656, 0.948, 0.7554], ["Ga", 0.1275, 0.6318, 0.7645], ["O", 0.8208, 0.652, 0.964], ["O", 0.7232, 0.3779, 0.8049], ["O", 0.8355, 0.1643, 0.9643]]}, "definitions": "The barrier for holes is the channel's valence edge less the insulator's, and that for electrons is the insulator's conduction edge less the channel's. By our own rule, the glass's valence edge passes over one filled level for every 20 anions, which in oxides usually puts it 0.2 to 0.7 eV under the highest, and with nitrogen can put it further. Its conduction edge passes over up to as many empty levels that are spread over fewer than ten atoms.", "run_times": ["r²SCAN and HSE06 on the channel's crystal (8 atoms): 8 s on 16 vCPUs (Intel Xeon).", "melt, quench and vibrations of the glass with PET-MAD, 6 runs (105 atoms): 949 to 1,960 s each on 4 vCPUs (AMD EPYC, Intel Xeon).", "r²SCAN relaxation of the glass in the DFT code, 6 runs (105 atoms): 133 to 322 s each on 16 vCPUs (AMD EPYC).", "levels of the glass in the DFT code, once with HSE06 and twice with dielectric-dependent PBE0, 6 runs (105 atoms): 443 to 688 s each on 16 vCPUs (AMD EPYC, Intel Xeon).", "melt and quench of the insulator on the channel with PET-MAD, 10 runs (280 atoms): 864 to 2,661 s each on 16 vCPUs (AMD EPYC, Intel Xeon).", "r²SCAN relaxation of the stack in the DFT code, 10 runs (376 atoms): 173 to 838 s each on 16 vCPUs (Intel Xeon)."]}